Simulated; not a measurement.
{"formula": "Ag2MgTiSe4", "space_group": "I-4", "property": "Seebeck coefficient against doping and temperature", "of": {"carriers": "holes"}, "method": {"name": "Boltzmann equation at a constant relaxation time, on r²SCAN's bands with spin–orbit coupling and without rVV10", "program": "The DFT code and BoltzTraP2 26.3.1", "known_error": "In our only tests with gaps over 1 eV in r²SCAN, on three oxides and TiCoSb, whose gaps reach 2.2 eV, it fell short of all 14 measured coefficients, typically by a third."}, "notes": ["BoltzTraP2 interpolated the bands from 171 k-points that symmetry leaves distinct, and misses further points near the edges by about 1 meV.", "Each mass is that of one parabolic band with as many holes and the same conductivity or Seebeck coefficient. Those are of the holes alone, and count the undoped crystal's own among them.", "The values without an axis are for grains of all orientations side by side.", "While one sign of carrier conducts, the coefficient depends on how the relaxation time changes with energy, and not on its length. The second set of values has scattering in proportion to the density of states, which in doped crystals missed measurements by more, nearly always falling short, and sometimes had the wrong sign.", "The highest power factor is sought among the dopings of 10¹⁷ to 10²¹ per cm³ that give the coefficient the carriers' own sign, and leave the Fermi level within 0.5 eV of the gap.", "Doping only moves the Fermi level in the static crystal's bands, which is crude at 10²¹ per cm³. Phonon drag and polarons are left out, and whether the crystal can be so doped or so heated isn't calculated.", "The remaining notes are on the crystal's structure and ground state.", "r²SCAN+rVV10 puts Cu's and Ag's filled d levels too high, so such a compound's gap is typically 0.6 to 1.1 eV too narrow, and can close."], "caution": "Some of these results are doubtful; see the notes after them.", "structure": {"cell": {"a": 5.984, "c": 11.459}, "sites": [["Ag", "2a", 0, 0, 0], ["Ag", "2c", 0, 0.5, 0.25], ["Mg", "2b", 0, 0, 0.5], ["Ti", "2d", 0, 0.5, 0.75], ["Se", "8g", 0.2267, 0.2622, 0.6303]], "relaxed_in": "r²SCAN+rVV10", "starting_structure": "a calculated one from the Alexandria database"}, "values": {"net_doping_per_cm3": [1e+18, 1e+19, 1e+20, 1e+21], "seebeck_coefficient_microvolt_per_K": {"300 K": [608, 411, 225, 85], "600 K": [715, 517, 322, 144], "900 K": [732, 568, 371, 180]}, "seebeck_coefficient_with_scattering_by_density_of_states_microvolt_per_K": {"300 K": [515, 319, 143, 16], "600 K": [630, 432, 239, 73], "900 K": [659, 499, 304, 125]}, "seebeck_coefficient_by_axis_microvolt_per_K": {"a": {"300 K": [613, 416, 231, 95], "600 K": [725, 527, 331, 153], "900 K": [739, 576, 379, 188]}, "c": {"300 K": [594, 397, 209, 51], "600 K": [682, 484, 287, 103], "900 K": [700, 532, 334, 143]}}, "conductivity_over_relaxation_time_1e18_per_ohm_m_s": {"300 K": [0.024, 0.24, 2.3, 18], "600 K": [0.017, 0.17, 1.7, 14], "900 K": [0.013, 0.13, 1.3, 11]}, "conductivity_over_relaxation_time_by_axis_1e18_per_ohm_m_s": {"a": {"300 K": [0.026, 0.26, 2.6, 21], "600 K": [0.02, 0.2, 2.0, 17], "900 K": [0.016, 0.16, 1.5, 14]}, "c": {"300 K": [0.02, 0.2, 1.8, 11], "600 K": [0.012, 0.12, 1.1, 7.6], "900 K": [0.0075, 0.073, 0.71, 5.5]}}, "undoped_seebeck_coefficient_microvolt_per_K": {"600 K": 37, "900 K": -25}, "undoped_seebeck_coefficient_with_scattering_by_density_of_states_microvolt_per_K": {"600 K": -54, "900 K": -111}, "undoped_seebeck_coefficient_by_axis_microvolt_per_K": {"a": {"600 K": -10, "900 K": -35}, "c": {"600 K": 226, "900 K": 22}}, "undoped_conductivity_over_relaxation_time_1e18_per_ohm_m_s": {"600 K": 2.7e-05, "900 K": 0.0035}, "undoped_conductivity_over_relaxation_time_by_axis_1e18_per_ohm_m_s": {"a": {"600 K": 3.3e-05, "900 K": 0.0044}, "c": {"600 K": 1.6e-05, "900 K": 0.0019}}, "undoped_carriers_of_each_sign_per_cm3": {"600 K": 800000000000000.0, "900 K": 1.3e+17}, "fermi_level_below_the_valence_band_top_eV": {"300 K": [-0.11, -0.05, 0.02, 0.12], "600 K": [-0.3, -0.18, -0.06, 0.09], "900 K": [-0.51, -0.34, -0.16, 0.04]}, "conductivity_mass_in_electron_masses": {"300 K": [1.2, 1.2, 1.2, 1.6], "600 K": [1.6, 1.6, 1.7, 2.0], "900 K": [2.2, 2.2, 2.2, 2.6]}, "seebeck_mass_in_electron_masses": {"300 K": [2.4, 2.4, 2.6, 3.0], "600 K": [2.8, 2.8, 2.8, 2.9], "900 K": [2.8, 2.8, 2.8, 2.7]}, "highest_power_factor_over_relaxation_time_1e10_W_per_m_K2_s": {"300 K": 15, "600 K": 29, "900 K": 36}, "doping_at_that_power_factor_per_cm3": {"300 K": 4e+20, "600 K": 7e+20, "900 K": 1e+21}, "seebeck_coefficient_at_that_power_factor_microvolt_per_K": {"300 K": 134, "600 K": 168, "900 K": 184}, "gap_of_these_bands_eV": 1.32}, "ground_state": {"method": "r²SCAN+rVV10", "program": "dft", "energy_above_hull_meV_per_atom": 90, "magnetic_order": "none"}, "notes_on_the_results": {"notes": ["The undoped crystal's own electrons and holes change the coefficient by 10 μV/K or more up to 10¹⁸ per cm³ at 900 K, and the second set's often at heavier doping and lower temperature too. Those values hang on the gap, and on giving electrons and holes the same relaxation time. r²SCAN usually makes a gap too narrow. HSE06 gives these bands a gap of 2.02 eV.", "The bands have a gap of 1.32 eV, against a gap of 1.34 eV without spin–orbit coupling.", "Within 0.3 eV of their top, the valence bands have maxima at a point near k = (0.47, 0.03, 0) (4 valleys, in one spin–orbit branch), at a point near k = (0.47, 0.03, 0) (4 valleys, in one spin–orbit branch, 0.03 eV lower), at the zone-boundary point k = (0.5, 0.5, 0) (2 valleys, 0.14 eV lower) and at the zone-boundary point k = (0.5, 0.5, 0) (2 valleys, 0.20 eV lower). Here k is in the reciprocal axes of the conventional cell. Valleys with a barrier of under 15 meV between them count as one. Where the coupling parts the spins, a valley that is named for a point may lie beside it.", "The undoped values hang on the gap, and the coefficient above all on the assumption that electrons and holes have the same relaxation time. At 600 K the two sets disagree even in its sign, so the bands alone don't settle it. At 600 K they hold only for a perfect crystal, since a real one's defects can outnumber so few carriers. At 600 K the coefficient can be tens of μV/K off, since the sums count no state over 18 kT from the Fermi level. At 300 K the gap is too wide for the sums to give them."]}, "run_times": {"this_property": ["r²SCAN single point, 2 runs (8 atoms): 6 s (4×4×4 k-mesh) and 16 s (200 k-points) on 4 vCPUs (AMD EPYC).", "r²SCAN single point with band energies, 3 runs (8 atoms, 4×4×4 k-mesh): from 8 s (bands at 42 k-points) to 14 s (bands at 30 k-points) on 4 vCPUs (AMD EPYC), summing to 34 s.", "r²SCAN+SOC single point with band energies, 2 runs (8 atoms, 4×4×4 k-mesh): 30 s (bands at 34 k-points) and 93 s (bands at 177 k-points) on 16 vCPUs (Intel Xeon).", "BoltzTraP2, band interpolation and Boltzmann transport (8 atoms, 20 bands, 171 irreducible k-points): 6 s on 4 vCPUs (Intel Xeon).", "BoltzTraP2, band interpolation and search for valleys (8 atoms, 20 bands, 171 irreducible k-points): 2 s on 4 vCPUs (Intel Xeon).", "Together these used 37 vCPU-minutes."]}}